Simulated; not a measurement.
{"formula": "SmSI", "space_group": "R-3m", "property": "surface energy and band edges", "of": {"face": "(0 0 0 1)", "termination": "I, with Sm at 2.00 Å beneath it as cut"}, "method": {"name": "r²SCAN+rVV10 on a slab, with HSE06 for the band edges that are marked so", "program": "our DFT code", "known_error": "In our tests on ten faces, ionisation energies were on average 0.4 eV off in HSE06 and 0.8 in r²SCAN, and up to 1.1 and 1.7 too low (MgO), and seven faces' affinities 0.3 and 0.4 eV off on average, and up to 0.9 and 1.2; the surface energy is untested."}, "notes": ["Layers, chains or molecules can stay where the learned potential left them, with forces under the limit, so the outer atoms' moves are unsure.", "The cut breaks no bond between nearest neighbours.", "The band edges leave out the 4f levels of Sm, which may really lie in the gap and set the ionisation energy or the affinity.", "The slab is bare and stoichiometric. A learned potential (PET-OMat) chose its cut and starting positions, from which r²SCAN+rVV10 relaxed it, with its middle held. A reconstruction may have been missed.", "The remaining notes are on the crystal's structure and ground state.", "Sm is calculated as trivalent, with its 4f electrons held in the core, so their moment and levels are left out. Its PAW file is pslibrary's, regenerated with an added f projector that was set by agreement with VASP.", "Sm's empty 4f level may really lie below the conduction band, and narrow the gap.", "The gap in r²SCAN+rVV10 is usually too narrow, unless a real 4f level lies inside it.", "With spin–orbit coupling a gap in r²SCAN+rVV10 is usually too narrow, so it needn't be nearer the real one than the gap without.", "The ground state's values with spin–orbit coupling are our DFT code's without it, plus the changes that VASP finds in r²SCAN, since our DFT code can't add it with our PAW files that hold 4f electrons in the core."], "caution": "The crystal's structure or ground state is in some doubt; see the notes after the results.", "structure": {"cell": {"a": 4.552, "c": 32.735}, "sites": [["Sm", "6c", 0, 0, 0.1119], ["S", "6c", 0, 0, 0.1982], ["I", "6c", 0, 0, 0.3842]], "relaxed_in": "r²SCAN+rVV10", "starting_structure": "a measured one from the Crystallography Open Database", "slab": {"atoms": 12, "thickness_A": 21.8, "surface_cell": {"a": 4.55, "b": 4.55, "gamma": 120.0}}}, "values": {"surface_energy_J_per_m2": 0.1, "cleavage_energy_meV_per_A2": 12.5, "ionisation_energy_eV": 6.4, "electron_affinity_eV": 3.72, "ionisation_energy_hse06_eV": 6.7, "electron_affinity_hse06_eV": 3.41, "gap_at_face_eV": 2.68, "tensile_surface_stress_averaged_over_directions_N_per_m": 0.0, "outer_atoms_move_out_from_slab_middle_A": {"I": 0.0}}, "ground_state": {"method": "r²SCAN+rVV10", "program": "our DFT code", "energy_above_hull_meV_per_atom": 0, "magnetic_order_without_4f_moments": "none"}, "notes_on_the_results": {"notes": ["The values leave out spin–orbit coupling, which takes the crystal's gap from 2.68 to 2.58 eV, and can move both band edges.", "The remaining notes are on the crystal's structure and ground state.", "The ground state's band edges weren't searched for again with spin–orbit coupling, so its gap with that may be too wide."]}, "run_times": {"this_property": ["The learned potential PET-OMat, first guess at the structure, which DFT may not use (6 atoms): 8 s on 4 vCPUs (Intel Xeon).", "The learned potential PET-OMat, screening and relaxations of candidate slabs (at most 128 atoms, 13 faces): 1.7 min on 16 vCPUs (Intel Xeon).", "Our DFT code, r²SCAN+rVV10 relaxation in a fixed cell, 2 runs (16 k-points, cell with vacuum, 2 steps): 10 s (6 atoms) and 18 s (12 atoms) on 4 vCPUs (Intel Xeon).", "Our DFT code, r²SCAN+rVV10 single point, 4 runs: from 7 s (6 atoms, 9 k-points, cell with vacuum) to 13 s (12 atoms, 25 k-points, cell with vacuum) on 4 vCPUs (Intel Xeon), summing to 37 s.", "Our DFT code, r²SCAN+rVV10 single point with band energies, 3 runs: from 7 s (6 atoms, 50 k-points, bands at 1 k-point) to 15 s (12 atoms, 25 k-points, bands at 12 k-points, cell with vacuum) on 4 vCPUs (Intel Xeon), summing to 29 s.", "Our DFT code, HSE06 single point with band energies (6 atoms, 50 k-points, bands at 1 k-point): 20 s on 16 vCPUs (AMD EPYC).", "Our DFT code, HSE06 single point (6 atoms, 9 k-points, cell with vacuum): 14 s on 16 vCPUs (Intel Xeon).", "Together these used 43 vCPU-minutes."]}}